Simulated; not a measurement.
{"formula": "Sr2Pd3GaSi4", "space_group": "P-4m2", "property": "relaxed structure and formation energy", "method": {"name": "r²SCAN", "program": "dft", "known_error": "On alloys and other crystals with few anions or none in our tests, it missed measured formation enthalpies by 0.05 eV per atom and volumes by 1.5% on average. Its competing phases and elements may have used any of our builds. Put on one zero, their energies agreed within 0.13 meV per atom in nine of ten, but about one magnetic run in fifty ended in another state."}, "notes": ["A learned potential took the relaxation's first steps, and DFT finished it. No distortion of lower symmetry was looked for, except any that an order of spins or orbitals brings, so the crystal may be unstable against one.", "The hull is built from a list of measured and predicted phases of these elements, in the same method. Most of those were relaxed by a learned potential and then loosely by DFT, which in a few left the potential's cell as it was.", "In our tests the cohesive energies of 22 transition metals missed by 0.4 eV per atom on average, and a compound carries its elements' errors in proportion.", "The states at the Fermi level are averaged over about 0.1 eV.", "A label such as Pd1 counts that element's sites, in the structure's order.", "Our list of phases has no other structure of this formula, so none was compared."], "values": {"formation_energy_eV_per_atom": -0.654, "energy_above_hull_meV_per_atom": 20, "cohesive_energy_eV_per_atom": 4.39, "band_gap_eV": 0.0, "states_at_fermi_level_per_eV_per_atom": 0.35, "unenhanced_sommerfeld_coefficient_mJ_per_K2_per_mol_of_atoms": 0.82, "density_g_per_cm3": 6.03, "volume_Å3_per_atom": 18.62, "magnetic_order": "none", "dimensions_of_bonding": 3, "is_polar": false, "nearest_neighbours_Å": {"Pd–Si": 2.46, "Ga–Si": 2.56, "Sr–Si": 3.23}, "neighbours": {"Sr": "8 Si (4 at 3.23 and 4 at 3.32 Å), 6 Pd (4 at 3.27 and 2 at 3.37 Å) and 2 Ga at 3.37 Å", "Pd1": "4 Si at 2.56 Å, 4 Ga at 3.00 Å and 4 Sr at 3.37 Å", "Pd2": "5 Si (4 at 2.46 and 1 at 2.50 Å) and 4 Sr at 3.27 Å", "Ga": "4 Si at 2.56 Å, 4 Pd at 3.00 Å and 4 Sr at 3.37 Å", "Si1 and Si2": "4 Pd at 2.46 Å, 4 Si at 3.00 Å and 4 Sr at 3.32 Å", "Si3": "3 Pd (1 at 2.50 and 2 at 2.56 Å), 2 Ga at 2.56 Å and 4 Sr at 3.23 Å"}, "shortest_distances_of_other_pairs_Å": {"Pd–Pd": 3.91}, "lowest_mixture_of_other_formulas": [{"formula": "Sr2Pd3Si5", "space_group": "Ibam", "share_of_atoms": 0.667, "formation_energy_eV_per_atom": -0.656, "structure_is_from": "Alexandria"}, {"formula": "SrPdGa3", "space_group": "Cmcm", "share_of_atoms": 0.167, "formation_energy_eV_per_atom": -0.659, "structure_is_from": "the Materials Project"}, {"formula": "SrPd2Si2", "space_group": "I4/mmm", "share_of_atoms": 0.167, "formation_energy_eV_per_atom": -0.763, "structure_is_from": "the Materials Project"}], "energy_above_that_mixture_meV_per_atom": 20}, "structure": {"cell": {"a": 4.238, "c": 10.369}, "sites": [["Sr", "2g", 0, 0.5, 0.2533], ["Pd", "1a", 0, 0, 0], ["Pd", "2g", 0, 0.5, 0.6208], ["Ga", "1b", 0.5, 0.5, 0], ["Si", "1c", 0.5, 0.5, 0.5], ["Si", "1d", 0, 0, 0.5], ["Si", "2g", 0, 0.5, 0.8622]], "relaxed_in": "r²SCAN", "before_relaxation": {"source": "a calculated one from the Alexandria database", "space_group": "P-4m2", "cell": {"a": 4.274, "c": 10.38}, "sites": [["Sr", "2g", 0, 0.5, 0.2529], ["Pd", "1a", 0, 0, 0], ["Pd", "2g", 0, 0.5, 0.6212], ["Ga", "1b", 0.5, 0.5, 0], ["Si", "1c", 0.5, 0.5, 0.5], ["Si", "1d", 0, 0, 0.5], ["Si", "2g", 0, 0.5, 0.8621]]}}, "notes_on_the_results": {"notes": ["The formation energy is relative to fcc Sr (ferromagnetic in r²SCAN, unlike the real metal; the moments lower that metal by about 8 meV per Sr atom), fcc Pd (ferromagnetic in r²SCAN, unlike the real metal; the moments lower that metal by about 10 meV per Pd atom), α-Ga and diamond Si.", "No lower state came from starting with parallel spins."]}, "run_times": {"relaxation_and_ground_state": ["The learned potential PET-MAD, first guess at the structure, which DFT may not use (10 atoms): 14 s on 4 vCPUs (Intel Xeon).", "r²SCAN single point, 5 runs (10 atoms): from 10 s (196 k-points, light settings) to 23 s (486 k-points) on 4 vCPUs (AMD EPYC), summing to 78 s.", "r²SCAN relaxation (10 atoms, 196 k-points, 4 steps): 21 s on 4 vCPUs (AMD EPYC).", "r²SCAN single point with band energies (10 atoms, 256 k-points, bands at 126 k-points): 11 s on 16 vCPUs (AMD EPYC).", "Together these used 10 vCPU-minutes."]}}